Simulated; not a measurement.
{"formula": "CsTbCdSe3", "space_group": "Cmcm", "property": "the gap in a hybrid whose share of exact exchange follows the crystal's screening", "method": {"name": "a dielectric-dependent hybrid, starting from the crystal as relaxed in r²SCAN+rVV10", "program": "dft", "run_in": "DD-r²SCANH", "in_general": "DD-r²SCANH is r²SCAN with a share 1/ε∞ of exact exchange at every range. Elements beyond Ni bring spin–orbit coupling, except beside some lanthanides. Zero-point motion, narrowing wide gaps by up to 1 eV, is omitted. Allowing for both, over 39 solids (Riemelmoser et al., 2026, Nat. Commun. 17, 8323) its mean error was 0.1 eV for gaps under 4.5 eV and 0.4 above. HSE06 rivals it only below 2 eV. The DFT code gives the permittivity and the levels, and our own scripts find the band edges among them.", "caveats": ["This hybrid has no fitted number, but its authors chose r²SCAN as its base by agreement with measured band gaps, and this crystal may have been among those compared.", "Our PAW files hold the 4f electrons of Tb in the core, as those of a trivalent ion, so its 4f moments and levels are left out unless a method treats that shell by name."]}, "notes": ["The 4f electrons of Tb are held in the core, so this is the gap between the other bands, and any 4f level inside it is missed. The hybrid's stated error wasn't measured on such crystals.", "The DFT code can't include spin–orbit coupling with that core."], "values": {"band_gap_by_DD-r²SCANH_in_eV": 3.73, "excess_of_the_least_direct_gap_over_the_band_gap_by_DD-r²SCANH_in_eV": 0.05, "electronic_permittivity_by_r²SCAN": 5.14}, "structure": {"cell": {"a": 4.254, "b": 15.818, "c": 11.094}, "sites": [["Cs", "4c", 0, 0.257, 0.25], ["Tb", "4a", 0, 0, 0], ["Cd", "4c", 0, 0.5427, 0.25], ["Se", "4c", 0, 0.9405, 0.25], ["Se", "8f", 0, 0.3787, 0.5449]], "relaxed_in": "r²SCAN+rVV10", "starting_structure": "a measured one from the Crystallography Open Database"}, "notes_on_the_results": {"notes": ["The DFT code calculated the crystal as relaxed in r²SCAN+rVV10, with no atom moved, in the dielectric-dependent hybrid DD-r²SCANH, which here is r²SCAN with 19.5% exact exchange at every range.", "That share is the inverse of the electronic permittivity, which by perturbation theory in r²SCAN is 5.14, the mean of the principal values 4.21, 5.55 and 5.65.", "Band gap in DD-r²SCANH, without spin–orbit coupling: 3.73 eV, indirect, from Γ to the zone-boundary point k = (0, 1, 0). The least direct gap is 3.77 eV, at Γ. Here k is in the reciprocal axes of the conventional cell."]}, "run_times": {"this_calculation": ["r²SCAN DFPT permittivity and Born charges with their ground state (12 atoms, 40 k-points, 80-point k-mesh for the field's response in a reduced basis): 1.9 min on 16 vCPUs (AMD EPYC).", "r²SCAN-based global hybrid single point with band energies (12 atoms, 24 k-points, bands at 3 k-points): 1.9 min on 16 vCPUs (AMD EPYC).", "Together these used 61 vCPU-minutes."]}}